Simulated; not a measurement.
{"formula": "Ni2Ru2Rh7", "space_group": "P-1", "property": "Mössbauer parameters", "of": {"nucleus": "99Ru"}, "method": {"name": "r²SCAN", "program": "dft", "known_error": "In our tests its isomer shifts missed 11 measured ones by 0.06 mm/s on average, of a range of 1.9."}, "notes": ["The parameters are for atoms at rest. Velocities are for the γ ray of 89.4 keV. The coupling is eQVzz, for the excited level's tabulated quadrupole moment Q of +231 mb (Stone, IAEA, INDC(NDS)-0833, 2021).", "The hyperfine field rests on the calculated magnetic order, leaves out its orbital and dipolar parts, which can be as large, and isn't given as a value. In our tests on two oxides, with parallel spins, it was 0.9 and 2.9 times the measured one.", "The isomer shift is against Ru metal, from the density at the nucleus by a straight line that is fitted to the measured shifts of 11 sites. Four of those are complex ions, which we calculated in salts of our own choice. We haven't compared this nucleus's calculated couplings with measured ones.", "The gradients are those of the magnetic state, whose order, uneven filling of the orbitals or slight distortion can give a site a gradient or an asymmetry that the structure's symmetry forbids.", "The remaining notes are on the crystal's structure and ground state.", "r²SCAN can give a metal moments that are too large, or that the real one lacks, and can choose the wrong order."], "caution": "The crystal's structure or ground state is in some doubt; see the notes after the results.", "values": {"sites": {"Ru": {"isomer_shift_mm_per_s": -0.01, "quadrupole_coupling_mm_per_s": 0.1, "Vzz_1e21_V_per_m2": 1.3, "asymmetry": 0.65, "Vzz_axis": "at 23° to its shortest bond (to Rh)", "contact_hyperfine_field_T": null}}}, "structure": {"cell": {"a": 4.587, "b": 5.919, "c": 5.945, "alpha": 107.24, "beta": 97.43, "gamma": 105.07}, "sites": [["Ni", "2i", 0.088, 0.3658, 0.8229], ["Ru", "2i", 0.3705, 0.4597, 0.2784], ["Rh", "1a", 0, 0, 0], ["Rh", "2i", 0.1798, 0.7212, 0.6405], ["Rh", "2i", 0.2707, 0.0946, 0.4594], ["Rh", "2i", 0.453, 0.8082, 0.09]], "relaxed_in": "r²SCAN", "starting_structure": "a calculated one from the Alexandria database"}, "ground_state": {"method": "r²SCAN", "program": "dft", "energy_above_hull_meV_per_atom": 49, "magnetic_order": "ferromagnetic", "kind_of_order_is_decided_in_this_method": false}, "notes_on_the_results": {"notes": ["At Ru the calculation gives a contact hyperfine field of −4.5 T, counted as positive along the crystal's net spin moment.", "By Löwdin's projections, Ru's d orbitals hold 7.19 electrons, and dxy + dx²−y² − (dxz + dyz)/2 − dz² is +0.03, with z along the axis of Vzz. These counts move charge from anions to cations, so they compare only between sites with like neighbours, and to about 0.03 electron. A positive imbalance makes Vzz more positive, but uneven p orbitals, which aren't counted, often outweigh it.", "The remaining notes are on the crystal's structure and ground state.", "The magnetic order is undecided, since the lowest states are too close to rank with confidence."]}, "run_times": {"this_property": ["r²SCAN single point with electric field gradients, 2 runs (11 atoms, spin-polarised): 3.4 min (672 k-points) and 5.8 min (1,350 k-points) on 16 vCPUs (Intel Xeon).", "r²SCAN single point (11 atoms, 672 k-points, spin-polarised): 5.6 min on 16 vCPUs (Intel Xeon).", "Together these used 4.0 vCPU-hours."]}}